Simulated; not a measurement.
{"subject": "A step of wet etching: the Ti–N bond of TiF₃–NH₂, attacked in water by H₂O₂, keeping its O–O bond, with 3 further water molecules", "context": "The cluster is a free molecule that stands for one site of the oxidised surface of a nitride of Ti, with no lattice to hold it. A metal starts with at most four neighbours here, fewer than it has in many solids, and so may react far more easily than its film. Its levels include its uptake of water, which is taken to be fast, so they aren't like for like with a nonmetal's. It can take up only the case's own few waters, which it shares with any second metal, so it may still have too few. The etchant is met in peroxide baths. Clusters and etchants are crossed systematically, so this needn't be a workable etch, and one step's rate isn't a film's etch rate.", "cluster_smiles": "[F][Ti:1]([F])([F])[NH2:2]", "etchant_smiles": "[OH:3]O", "numbered_atoms": "1 is the centre, 2 leaves it, and 3 or an atom like it attacks. Protons on N, O, S and halogens are free to move, so the names are of the starting forms.", "total_charge": 0, "method": {"search": "A learned potential (OrbMol-v2), with a correction for the solvent that we fitted to DFT, searched at random for the complexes, intermediates and saddles, with protons passing directly or by way of the other molecules. It kept only paths on which the named etchant breaks the named bond, though a water may bind the centre too, and which leave the cluster's other bonds whole. So an attack by another of the molecules, on another bond or on a capping group may be faster. Most of that search ran on a quicker network that we taught to copy the potential, which then refined the lowest. A second search tried more of the waters on each metal, and other ways of sharing them and their protons, at the minima and saddles of the likelier paths, and a third did so again at those that then seemed to decide the barrier. DFT converged those that seemed clearly lower, and ωB97M-V chose among them. B3LYP-D4 binds each of a metal's ligands about 10 kJ/mol more weakly than ωB97M-V. That, and its liking for H₃O⁺, were then allowed for in choosing those forms, the paths and the side wells. All structures are closed shells, so no path by way of radicals, or of the solid's own electrons and holes, was searched.", "structures_and_vibrations": "B3LYP-D4 in PySCF, in a C-PCM continuum of water with SMD's radii (but at least 2 Å for metals), then converged the lowest candidates, followed each saddle downhill to both its ends by relaxations in short steps, and gave the vibrations, by differences of its forces. Its basis is def2-SVP on H to F, and def2-TZVP on heavier atoms without the main groups' f functions, with diffuse functions on N, chalcogens and halogens. Every structure, vibration and energy here is from DFT or beyond. ", "energies": "Final energies are single points by PySCF, in the def2-TZVPD basis with density fitting, in SMD's continuum of water at 25 °C, with SMD18's radii for Br and I and at least 2 Å for each metal. Elements past Kr have def2's scalar-relativistic core potentials, and there is no other relativity, no spin–orbit coupling and no counterpoise correction. The second continuum is C-PCM, with 1.2 times the van der Waals radii (1.32 Å for H, and at least 2.4 Å for metals) and no surface tensions. The values in a vacuum are on the same structures. There most ions with two or more negative charges don't bind their last electrons, which only the basis holds in. CCSD(T) is a composite estimate of its basis limit in a vacuum, with ωB97M-V's solvation energy added: Hartree–Fock in quadruple zeta, MP2's correlation extrapolated from triple and quadruple zeta (both by PySCF), and Psi4's DLPNO-CCSD(T) less its local MP2 in triple zeta, with its normal cut-offs, but for a tight one on pairs and looser ones on triples. The bases are jun-cc-pV(n+d)Z for H, B to F and Al to Cl, cc-pwCVnZ for the d block, and aug-cc-pwCVnZ less its highest diffuse shell for the heavier p block, with core potentials from Cu on. The d block's outer cores and the heavier p block's d shells are correlated, and other cores are frozen. On 14 small reactions of ours, the local approximation was 0.014 eV (0.6% of their mean size) from canonical CCSD(T) on average, and at most 0.04 eV (3%), and bound every complex a little too weakly.", "charges_and_bond_orders": "Charges, Wiberg's bond orders (both in intrinsic atomic orbitals) and frontier levels are ωB97M-V's in SMD. Atoms are numbered by their lines in that point's own structure, and angles are in degrees.", "free_energies": "A free energy adds to each method's energy the zero-point and thermal terms of a rigid rotor and harmonic oscillator, with Grimme's free-rotor entropy for soft modes, at 1 mol/L. Each state is the lowest arrangement that was found for it, with no symmetry number or entropy of conformers, so values are for one bond. Changes of conformer and of hydrogen bonds, the moves of protons away from an intermediate's centre or within the reactants' and products' complexes, and a metal's uptake of water are all taken to be fast.", "barriers_and_rates": "The barrier is the largest rise in free energy along the path, from the separate reactants, their complex, or any intermediate that is reached before that rise's top. B3LYP-D4, with estimated thermal terms, judges which minima off the path are so reached. But where such a minimum seemed deep enough to raise the barrier, and its way in lay within about 30 kJ/mol of that top, ωB97M-V at 25 °C settles it for all methods. Every method's barrier is along the path that is lowest by ωB97M-V, which needn't be its own lowest. Rates are Eyring's, with no tunnelling or recrossing. The continuum is that of pure water at 25 °C at every temperature, which is a rough stand-in for a hot or concentrated bath, and its own entropy is counted in the energy. Bringing molecules together costs a gas's entropy here, so a barrier from the separate reactants probably grows too fast with temperature, by roughly 15 kJ/mol in 100 K, and these rates give no reliable activation energy."}, "known_errors": "These calculations missed their check against measurements, in every method. On 31 measured rates of molecules in water, ωB97M-V's barriers are 13 kJ/mol (17%) off on average, which is over a hundredfold in rate. It orders 49 of 53 clearly different pairs of molecules' rates rightly, but its differences are about as far off as the measured ones are large. Against 19 etch rates of Si, Ge and their compounds, each taken as one site's barrier, it's 27 kJ/mol (30%) off, and orders only 16 of 21 clear pairs rightly, so it doesn't predict selectivities. Its 22 activation energies are 30 kJ/mol (51%) too low on average. No molecule tested an oxidation, fluoride's attack on Si, or any bond of Si or Ge but Si–O, and nothing tested HfO₂, ZrO₂, a low-k film or any III–V compound but AlN. For metals, ωB97M-V's barriers are 15 kJ/mol (29%) too low on average for eight exchanges on dissolved Al and Ga. Against nine etch rates of metals' oxides they are 44 (54%) too low, and order only 8 of 14 clear pairs rightly. In our own tests, three new searches in place of the one, with an earlier and less thorough way of following them up, moved 102 barriers by 4 kJ/mol (6%) on average, 13 of them by over 10, and by at most 26. Converging and vibrating the structures again in a triple-zeta basis on every atom moved 21 smaller cases' barriers by 1.2 kJ/mol (1.4%) on average, and by at most 4. The forces leave out the grid's response. Adding it, on a finer grid, moved 34 structures' free energies by 0.3 kJ/mol on average (0.4% of a typical barrier), and by at most 3.", "separate_reactants": {"about": "The zero of every level is the cluster alone at 1 mol/L, and the etchant together with its waters at 1 mol/L, each in the continuum. Its metal has taken up no more water there, so the other levels include any that it then binds.", "cluster": {"centre": "Ti2", "centre's_charge": 1.67, "centre's_neighbours": [{"atoms": "Ti2–N1", "group": "NH₂, which leaves", "length_ang": 1.842, "bond_order": 1.2, "charge": -0.86, "hydrogen_bonds_accepted": 0}, {"atoms": "Ti2–F3", "group": "F", "length_ang": 1.781, "bond_order": 0.84, "charge": -0.48, "hydrogen_bonds_accepted": 0, "angle_from_the_leaving_atom": 108}, {"atoms": "Ti2–F4", "group": "F", "length_ang": 1.782, "bond_order": 0.84, "charge": -0.48, "hydrogen_bonds_accepted": 0, "angle_from_the_leaving_atom": 108}, {"atoms": "Ti2–F5", "group": "F", "length_ang": 1.799, "bond_order": 0.78, "charge": -0.51, "hydrogen_bonds_accepted": 0, "angle_from_the_leaving_atom": 109}], "highest_filled_eV": -10.51, "lowest_empty_eV": 0.064}, "etchant_with_its_waters": {"molecules": "H₂O₂ + 3 H₂O", "highest_filled_eV": -10.452}}, "mechanism": "binding first: the metal takes a new group, beside its waters or in place of one, and the bond breaks afterwards", "lowest_path_found": [{"point": "the reactants' complex", "molecules": "TiH₆NO₂F₃ + H₂O₂ + H₂O", "free_energy_at_25_C_kJ_per_mol": {"ωB97M-V": -101.9, "PBE0-D3(BJ)": -91.4, "r²SCAN-D4": -107.4, "LC-ωPBE-D3(BJ)": -95.9, "ωB97M-V in C-PCM": -109.1}, "energy_without_thermal_terms_by_ωB97M-V_kJ_per_mol": -171.0, "centre": "Ti2", "centre's_charge": 1.6, "centre's_neighbours": [{"atoms": "Ti2–N5", "group": "NH₃, which leaves", "length_ang": 2.198, "bond_order": 0.38, "charge": -0.78, "hydrogen_bonds_accepted": 0}, {"atoms": "Ti2–F1", "group": "F", "length_ang": 1.834, "bond_order": 0.73, "charge": -0.54, "hydrogen_bonds_accepted": 0, "angle_from_the_leaving_atom": 85}, {"atoms": "Ti2–F3", "group": "F", "length_ang": 1.864, "bond_order": 0.65, "charge": -0.54, "hydrogen_bonds_accepted": 1, "angle_from_the_leaving_atom": 84}, {"atoms": "Ti2–F4", "group": "F", "length_ang": 1.866, "bond_order": 0.65, "charge": -0.53, "hydrogen_bonds_accepted": 1, "angle_from_the_leaving_atom": 166}, {"atoms": "Ti2–O8", "group": "OH", "length_ang": 1.799, "bond_order": 1.09, "charge": -0.72, "hydrogen_bonds_accepted": 0, "angle_from_the_leaving_atom": 92}, {"atoms": "Ti2–O10", "group": "OH₂", "length_ang": 2.241, "bond_order": 0.25, "charge": -0.74, "hydrogen_bonds_accepted": 0, "angle_from_the_leaving_atom": 81}]}, {"point": "held point 1", "what": "No lower saddle was found for this part, in which Ti2–O6 forms. In its place this is the structure relaxed with Ti2–O6 held apart, from which DFT falls to the bonded side when it's let go.", "force_left_on_that_bond_eV_per_ang": 0.04, "free_energy_at_25_C_kJ_per_mol": {"ωB97M-V": -70.8, "PBE0-D3(BJ)": -69.9, "r²SCAN-D4": -79.3, "LC-ωPBE-D3(BJ)": -72.7, "ωB97M-V in C-PCM": -71.9}, "energy_without_thermal_terms_by_ωB97M-V_kJ_per_mol": -131.6, "centre": "Ti2", "centre's_charge": 1.61, "centre's_neighbours": [{"atoms": "Ti2–N5", "group": "NH₃, which leaves", "length_ang": 2.19, "bond_order": 0.39, "charge": -0.79, "hydrogen_bonds_accepted": 0}, {"atoms": "Ti2–F1", "group": "F", "length_ang": 1.836, "bond_order": 0.72, "charge": -0.54, "hydrogen_bonds_accepted": 0, "angle_from_the_leaving_atom": 157}, {"atoms": "Ti2–F3", "group": "F", "length_ang": 1.857, "bond_order": 0.66, "charge": -0.54, "hydrogen_bonds_accepted": 1, "angle_from_the_leaving_atom": 82}, {"atoms": "Ti2–F4", "group": "F", "length_ang": 1.843, "bond_order": 0.68, "charge": -0.53, "hydrogen_bonds_accepted": 1, "angle_from_the_leaving_atom": 81}, {"atoms": "Ti2–O6", "group": "OH(O)", "length_ang": 3.639, "bond_order": 0, "charge": -0.42, "hydrogen_bonds_accepted": 0, "angle_from_the_leaving_atom": 73}, {"atoms": "Ti2–O8", "group": "OH", "length_ang": 1.74, "bond_order": 1.28, "charge": -0.69, "hydrogen_bonds_accepted": 0, "angle_from_the_leaving_atom": 97}], "other_imaginary_modes_counted_as_real_per_cm": ["55i", "19i"]}, {"point": "intermediate 1", "what": "an intermediate with the bond whole, and a new group other than water on the metal", "molecules": "TiH₆NO₃F₃ + 2 H₂O", "free_energy_at_25_C_kJ_per_mol": {"ωB97M-V": -90.4, "PBE0-D3(BJ)": -82.7, "r²SCAN-D4": -100.9, "LC-ωPBE-D3(BJ)": -86.3, "ωB97M-V in C-PCM": -100.0}, "energy_without_thermal_terms_by_ωB97M-V_kJ_per_mol": -158.6, "centre": "Ti2", "centre's_charge": 1.57, "centre's_neighbours": [{"atoms": "Ti2–N5", "group": "NH₃, which leaves", "length_ang": 2.236, "bond_order": 0.35, "charge": -0.79, "hydrogen_bonds_accepted": 0}, {"atoms": "Ti2–F1", "group": "F", "length_ang": 1.834, "bond_order": 0.74, "charge": -0.53, "hydrogen_bonds_accepted": 0, "angle_from_the_leaving_atom": 171}, {"atoms": "Ti2–F3", "group": "F", "length_ang": 1.902, "bond_order": 0.56, "charge": -0.58, "hydrogen_bonds_accepted": 1, "angle_from_the_leaving_atom": 80}, {"atoms": "Ti2–F4", "group": "F", "length_ang": 1.814, "bond_order": 0.78, "charge": -0.51, "hydrogen_bonds_accepted": 0, "angle_from_the_leaving_atom": 88}, {"atoms": "Ti2–O7", "group": "OH(O)", "length_ang": 2.26, "bond_order": 0.26, "charge": -0.39, "hydrogen_bonds_accepted": 0, "angle_from_the_leaving_atom": 86}, {"atoms": "Ti2–O10", "group": "OH", "length_ang": 1.794, "bond_order": 1.09, "charge": -0.74, "hydrogen_bonds_accepted": 0, "angle_from_the_leaving_atom": 86}], "imaginary_modes_counted_as_real_per_cm": ["11i"]}, {"point": "saddle 1", "what": "Between the two ends of its descents, H13 moves from O7 to O10, H15 moves from O9 to O8 and H18 moves from O10 to O9.", "unstable_mode_per_cm": "542i", "that_mode_mostly_changes": ["O9–H18", "O10–H18"], "free_energy_at_25_C_kJ_per_mol": {"ωB97M-V": -67.6, "PBE0-D3(BJ)": -68.3, "r²SCAN-D4": -94.1, "LC-ωPBE-D3(BJ)": -66.4, "ωB97M-V in C-PCM": -72.9}, "energy_without_thermal_terms_by_ωB97M-V_kJ_per_mol": -130.6, "centre": "Ti2", "centre's_charge": 1.58, "centre's_neighbours": [{"atoms": "Ti2–N5", "group": "NH₃, which leaves", "length_ang": 2.245, "bond_order": 0.33, "charge": -0.79, "hydrogen_bonds_accepted": 0}, {"atoms": "Ti2–F1", "group": "F", "length_ang": 1.854, "bond_order": 0.69, "charge": -0.56, "hydrogen_bonds_accepted": 0, "angle_from_the_leaving_atom": 84}, {"atoms": "Ti2–F3", "group": "F", "length_ang": 1.886, "bond_order": 0.61, "charge": -0.57, "hydrogen_bonds_accepted": 1, "angle_from_the_leaving_atom": 83}, {"atoms": "Ti2–F4", "group": "F", "length_ang": 1.843, "bond_order": 0.71, "charge": -0.55, "hydrogen_bonds_accepted": 0, "angle_from_the_leaving_atom": 85}, {"atoms": "Ti2–O7", "group": "O(O)", "length_ang": 1.973, "bond_order": 0.63, "charge": -0.46, "hydrogen_bonds_accepted": 1, "angle_from_the_leaving_atom": 90}, {"atoms": "Ti2–O8", "group": "OH", "length_ang": 1.902, "bond_order": 0.76, "charge": -0.79, "hydrogen_bonds_accepted": 1, "angle_from_the_leaving_atom": 175}], "other_changing_bonds": [{"atoms": "O7–H13", "length_ang": 1.558, "bond_order": 0.16}, {"atoms": "O8–H15", "length_ang": 1.563, "bond_order": 0.17}, {"atoms": "O9–H15", "length_ang": 1.021, "bond_order": 0.67}, {"atoms": "O9–H18", "length_ang": 1.231, "bond_order": 0.4}, {"atoms": "O10–H13", "length_ang": 1.021, "bond_order": 0.66}, {"atoms": "O10–H18", "length_ang": 1.187, "bond_order": 0.44}]}, {"point": "intermediate 2", "what": "an intermediate with the bond whole, and a new group other than water on the metal", "molecules": "TiH₆NO₃F₃ + 2 H₂O", "free_energy_at_25_C_kJ_per_mol": {"ωB97M-V": -114.0, "PBE0-D3(BJ)": -106.1, "r²SCAN-D4": -133.0, "LC-ωPBE-D3(BJ)": -109.0, "ωB97M-V in C-PCM": -120.1}, "energy_without_thermal_terms_by_ωB97M-V_kJ_per_mol": -185.9, "centre": "Ti2", "centre's_charge": 1.56, "centre's_neighbours": [{"atoms": "Ti2–N5", "group": "NH₃, which leaves", "length_ang": 2.215, "bond_order": 0.38, "charge": -0.77, "hydrogen_bonds_accepted": 0}, {"atoms": "Ti2–F1", "group": "F", "length_ang": 1.868, "bond_order": 0.66, "charge": -0.57, "hydrogen_bonds_accepted": 0, "angle_from_the_leaving_atom": 153}, {"atoms": "Ti2–F3", "group": "F", "length_ang": 1.877, "bond_order": 0.62, "charge": -0.56, "hydrogen_bonds_accepted": 1, "angle_from_the_leaving_atom": 82}, {"atoms": "Ti2–F4", "group": "F", "length_ang": 1.843, "bond_order": 0.71, "charge": -0.55, "hydrogen_bonds_accepted": 0, "angle_from_the_leaving_atom": 85}, {"atoms": "Ti2–O6", "group": "O(O)", "length_ang": 1.885, "bond_order": 0.79, "charge": -0.41, "hydrogen_bonds_accepted": 0, "angle_from_the_leaving_atom": 122}, {"atoms": "Ti2–O7", "group": "OH(O)", "length_ang": 2.074, "bond_order": 0.4, "charge": -0.37, "hydrogen_bonds_accepted": 0, "angle_from_the_leaving_atom": 80}, {"atoms": "Ti2–O8", "group": "OH₂", "length_ang": 2.261, "bond_order": 0.26, "charge": -0.71, "hydrogen_bonds_accepted": 0, "angle_from_the_leaving_atom": 77}]}, {"point": "saddle 2", "what": "Between the two ends of its descents, Ti2–N5 breaks and H15 moves from O8 to N5.", "unstable_mode_per_cm": "129i", "that_mode_mostly_changes": ["Ti2–N5", "N5–H15"], "free_energy_at_25_C_kJ_per_mol": {"ωB97M-V": -69.7, "PBE0-D3(BJ)": -65.8, "r²SCAN-D4": -91.9, "LC-ωPBE-D3(BJ)": -65.0, "ωB97M-V in C-PCM": -80.4}, "energy_without_thermal_terms_by_ωB97M-V_kJ_per_mol": -138.2, "centre": "Ti2", "centre's_charge": 1.58, "centre's_neighbours": [{"atoms": "Ti2–N5", "group": "NH₃, which leaves", "length_ang": 3.01, "bond_order": 0.07, "charge": -0.85, "hydrogen_bonds_accepted": 1}, {"atoms": "Ti2–F1", "group": "F", "length_ang": 1.84, "bond_order": 0.7, "charge": -0.56, "hydrogen_bonds_accepted": 0, "angle_from_the_leaving_atom": 78}, {"atoms": "Ti2–F3", "group": "F", "length_ang": 1.837, "bond_order": 0.71, "charge": -0.55, "hydrogen_bonds_accepted": 0, "angle_from_the_leaving_atom": 79}, {"atoms": "Ti2–F4", "group": "F", "length_ang": 1.837, "bond_order": 0.72, "charge": -0.54, "hydrogen_bonds_accepted": 0, "angle_from_the_leaving_atom": 78}, {"atoms": "Ti2–O6", "group": "OH(O)", "length_ang": 2.055, "bond_order": 0.4, "charge": -0.37, "hydrogen_bonds_accepted": 0, "angle_from_the_leaving_atom": 147}, {"atoms": "Ti2–O7", "group": "O(O)", "length_ang": 1.86, "bond_order": 0.84, "charge": -0.39, "hydrogen_bonds_accepted": 0, "angle_from_the_leaving_atom": 170}, {"atoms": "Ti2–O8", "group": "OH₂", "length_ang": 2.133, "bond_order": 0.34, "charge": -0.73, "hydrogen_bonds_accepted": 0, "angle_from_the_leaving_atom": 62}], "other_changing_bonds": [{"atoms": "N5–H15", "length_ang": 1.873, "bond_order": 0.1}]}, {"point": "the products' complex", "molecules": "TiH₄O₄F₃⁻ + NH₄⁺ + H₂O", "free_energy_at_25_C_kJ_per_mol": {"ωB97M-V": -139.0, "PBE0-D3(BJ)": -126.7, "r²SCAN-D4": -157.4, "LC-ωPBE-D3(BJ)": -131.5, "ωB97M-V in C-PCM": -142.7}, "energy_without_thermal_terms_by_ωB97M-V_kJ_per_mol": -212.7, "centre": "Ti2", "centre's_charge": 1.51, "centre's_neighbours": [{"atoms": "Ti2–N5", "group": "NH₄, which leaves", "length_ang": 4.136, "bond_order": 0, "charge": -0.62, "hydrogen_bonds_accepted": 0}, {"atoms": "Ti2–F1", "group": "F", "length_ang": 1.898, "bond_order": 0.57, "charge": -0.59, "hydrogen_bonds_accepted": 1}, {"atoms": "Ti2–F3", "group": "F", "length_ang": 1.86, "bond_order": 0.66, "charge": -0.58, "hydrogen_bonds_accepted": 0}, {"atoms": "Ti2–F4", "group": "F", "length_ang": 1.946, "bond_order": 0.49, "charge": -0.61, "hydrogen_bonds_accepted": 1}, {"atoms": "Ti2–O6", "group": "O(O)", "length_ang": 1.867, "bond_order": 0.83, "charge": -0.44, "hydrogen_bonds_accepted": 0}, {"atoms": "Ti2–O7", "group": "O(O)", "length_ang": 1.879, "bond_order": 0.81, "charge": -0.46, "hydrogen_bonds_accepted": 0}, {"atoms": "Ti2–O8", "group": "OH₂", "length_ang": 2.311, "bond_order": 0.22, "charge": -0.73, "hydrogen_bonds_accepted": 0}, {"atoms": "Ti2–O10", "group": "OH₂", "length_ang": 2.213, "bond_order": 0.27, "charge": -0.71, "hydrogen_bonds_accepted": 0}]}], "barrier": {"at_25_C_kJ_per_mol": {"ωB97M-V": 44.3, "PBE0-D3(BJ)": 40.3, "r²SCAN-D4": 41.2, "LC-ωPBE-D3(BJ)": 44.1, "ωB97M-V in C-PCM": 39.7}, "range_over_the_methods_kJ_per_mol": 4.6, "that_range_as_percent_of_ωB97M-V's_barrier": 10, "by_ωB97M-V_it_runs": "from intermediate 2 to saddle 2", "its_parts_by_ωB97M-V_kJ_per_mol": {"energy_in_a_vacuum": 47.9, "the_continuum": -0.2, "zero_point_energy": -4.2, "thermal_enthalpy": -1.3, "minus_T_times_entropy": 2.1}, "the_same_rise_by_the_structures'_B3LYP-D4_kJ_per_mol": 39.9}, "rates": [{"celsius": 25, "barrier_by_ωB97M-V_kJ_per_mol": 44.3, "log10_of_the_rate_per_second_with_1_mol_per_L_of_etchant": {"ωB97M-V": 5.0, "PBE0-D3(BJ)": 5.7, "r²SCAN-D4": 5.6, "LC-ωPBE-D3(BJ)": 5.1, "ωB97M-V in C-PCM": 5.8}}, {"celsius": 80, "barrier_by_ωB97M-V_kJ_per_mol": 44.8, "log10_of_the_rate_per_second_with_1_mol_per_L_of_etchant": {"ωB97M-V": 6.2, "PBE0-D3(BJ)": 6.8, "r²SCAN-D4": 6.7, "LC-ωPBE-D3(BJ)": 6.3, "ωB97M-V in C-PCM": 6.9}}], "other_minima": [{"point": "intermediate 3", "what": "an intermediate with the bond whole, and a new group other than water on the metal", "molecules": "TiH₃NO₂F₃⁻ + H₃O⁺ + 2 H₂O", "free_energy_at_25_C_kJ_per_mol": {"ωB97M-V": -100.1, "PBE0-D3(BJ)": -104.2, "r²SCAN-D4": -126.8, "LC-ωPBE-D3(BJ)": -99.5, "ωB97M-V in C-PCM": -99.4}, "energy_without_thermal_terms_by_ωB97M-V_kJ_per_mol": -175.0, "centre": "Ti2", "centre's_charge": 1.56, "centre's_neighbours": [{"atoms": "Ti2–N5", "group": "NH₃, which leaves", "length_ang": 2.205, "bond_order": 0.37, "charge": -0.78, "hydrogen_bonds_accepted": 0}, {"atoms": "Ti2–F1", "group": "F", "length_ang": 1.928, "bond_order": 0.52, "charge": -0.59, "hydrogen_bonds_accepted": 1, "angle_from_the_leaving_atom": 145}, {"atoms": "Ti2–F3", "group": "F", "length_ang": 1.869, "bond_order": 0.63, "charge": -0.56, "hydrogen_bonds_accepted": 1, "angle_from_the_leaving_atom": 81}, {"atoms": "Ti2–F4", "group": "F", "length_ang": 1.833, "bond_order": 0.73, "charge": -0.55, "hydrogen_bonds_accepted": 0, "angle_from_the_leaving_atom": 82}, {"atoms": "Ti2–O6", "group": "O(O)", "length_ang": 1.891, "bond_order": 0.73, "charge": -0.43, "hydrogen_bonds_accepted": 1, "angle_from_the_leaving_atom": 128}, {"atoms": "Ti2–O7", "group": "O(O)", "length_ang": 1.867, "bond_order": 0.81, "charge": -0.45, "hydrogen_bonds_accepted": 0, "angle_from_the_leaving_atom": 82}]}], "ways_into_side_wells": [{"from": "intermediate 2", "to": "intermediate 3", "point": "saddle 3", "what": "Between the two ends of its descents, Ti2–O6 goes from 2.08 to 1.89 Å, H14 moves from O6 to O8 and H16 moves from O8 to O9.", "unstable_mode_per_cm": "555i", "that_mode_mostly_changes": ["O8–H14", "O6–H14"], "free_energy_at_25_C_kJ_per_mol": {"ωB97M-V": -94.5, "PBE0-D3(BJ)": -98.1, "r²SCAN-D4": -120.4, "LC-ωPBE-D3(BJ)": -94.5, "ωB97M-V in C-PCM": -99.8}, "energy_without_thermal_terms_by_ωB97M-V_kJ_per_mol": -157.4, "centre": "Ti2", "centre's_charge": 1.61, "centre's_neighbours": [{"atoms": "Ti2–N5", "group": "NH₃, which leaves", "length_ang": 2.208, "bond_order": 0.37, "charge": -0.79, "hydrogen_bonds_accepted": 0}, {"atoms": "Ti2–F1", "group": "F", "length_ang": 1.85, "bond_order": 0.69, "charge": -0.53, "hydrogen_bonds_accepted": 1, "angle_from_the_leaving_atom": 169}, {"atoms": "Ti2–F3", "group": "F", "length_ang": 1.824, "bond_order": 0.75, "charge": -0.53, "hydrogen_bonds_accepted": 0, "angle_from_the_leaving_atom": 83}, {"atoms": "Ti2–F4", "group": "F", "length_ang": 1.87, "bond_order": 0.62, "charge": -0.56, "hydrogen_bonds_accepted": 1, "angle_from_the_leaving_atom": 83}, {"atoms": "Ti2–O6", "group": "OH(O)", "length_ang": 2.006, "bond_order": 0.46, "charge": -0.42, "hydrogen_bonds_accepted": 0, "angle_from_the_leaving_atom": 86}, {"atoms": "Ti2–O7", "group": "O(O)", "length_ang": 1.852, "bond_order": 0.85, "charge": -0.42, "hydrogen_bonds_accepted": 0, "angle_from_the_leaving_atom": 91}], "other_changing_bonds": [{"atoms": "O6–H14", "length_ang": 1.204, "bond_order": 0.42}, {"atoms": "O8–H14", "length_ang": 1.214, "bond_order": 0.41}, {"atoms": "O8–H16", "length_ang": 1.021, "bond_order": 0.67}, {"atoms": "O9–H16", "length_ang": 1.575, "bond_order": 0.17}]}], "net_reaction": {"about": "That bond's reaction with the neutral reagent, between separate molecules in the continuum with no explicit water, each at 1 mol/L but for water, which is pure. Against eight measured equilibria, ωB97M-V's net reactions are 28 kJ/mol (109%) too favourable for the four in which HF replaces a borate's OH, and 6 (47%) off on average for the rest.", "smiles": "OO + [NH2][Ti]([F])([F])[F] >> N + O[O][Ti]([F])([F])[F]", "free_energy_at_25_C_kJ_per_mol": {"ωB97M-V": -51.8, "PBE0-D3(BJ)": -50.0, "r²SCAN-D4": -66.4, "LC-ωPBE-D3(BJ)": -50.0, "CCSD(T)": -53.4, "ωB97M-V in C-PCM": -53.6}, "energy_without_thermal_terms_by_ωB97M-V_kJ_per_mol": -63.2}, "other_saddles_or_held_points": {"about": "These are the structures' own B3LYP-D4 energies, with no thermal terms, above the reactants' complex. None is on the paths above.", "list": [{"between": ["the products' complex", "intermediate 3"], "is_a_saddle": true, "energy_kJ_per_mol": 44.8, "changing_bonds_ang": ["Ti–N 2.94"]}]}, "starts_in_the_search": 10831, "series": ["MF₃–NH₂, in which what changes is the element M", "TiF₃–NH₂ with each etchant"], "structures_ang": {"the separate cluster": ["N 1.036 0.097 -0.439", "Ti -0.671 -0.037 0.241", "F -1.174 1.593 0.752", "F -1.703 -0.790 -1.002", "F -0.643 -1.096 1.694", "H 1.429 -0.546 -1.132", "H 1.726 0.779 -0.114"], "the reactants' complex": ["F -1.486 0.571 -2.197", "Ti -0.752 -0.492 -0.896", "F -0.149 -1.115 0.755", "F 0.978 -0.430 -1.592", "N -2.635 -0.138 0.183", "O 3.057 0.925 -0.480", "O 2.373 1.496 0.653", "O -1.333 -2.075 -1.524", "O 2.067 -0.595 2.258", "O -0.266 1.496 0.016", "H -2.806 -0.859 0.889", "H -3.443 -0.131 -0.445", "H 2.339 0.440 -0.951", "H -2.622 0.762 0.670", "H 2.363 0.738 1.313", "H -1.910 -2.233 -2.290", "H 1.273 -0.915 1.780", "H 2.732 -1.291 2.144", "H -0.469 2.252 -0.558", "H 0.690 1.594 0.271"], "held point 1": ["F -1.853 1.917 0.798", "Ti -0.879 0.670 -0.133", "F -1.150 1.608 -1.712", "F 0.340 0.548 1.244", "N 0.817 -0.122 -1.270", "O 1.288 3.496 -0.877", "O 0.817 3.412 -2.235", "O -1.841 -0.779 -0.178", "O -1.429 -2.925 1.138", "O 0.701 -1.924 2.490", "H 1.249 -0.927 -0.808", "H 1.550 0.585 -1.382", "H 2.029 2.863 -0.866", "H 0.545 -0.418 -2.212", "H 0.060 2.787 -2.151", "H 1.554 -2.317 2.251", "H -0.646 -2.656 1.689", "H -2.137 -3.127 1.770", "H -1.724 -1.657 0.358", "H 0.709 -1.033 2.088"], "intermediate 1": ["F 1.274 -2.887 1.051", "Ti 1.371 -1.132 0.526", "F 2.090 -1.596 -1.173", "F 2.957 -0.741 1.312", "N 1.427 0.889 -0.430", "O -0.321 -1.978 -2.033", "O -0.500 -1.485 -0.693", "O -1.637 1.609 1.526", "O -1.882 0.656 -1.033", "O 0.192 -0.411 1.670", "H 1.494 1.641 0.260", "H 2.229 0.978 -1.058", "H 0.661 -1.911 -2.113", "H 0.589 1.076 -0.987", "H -1.278 2.503 1.647", "H -2.392 1.551 2.135", "H -1.076 -0.650 -0.829", "H -2.804 0.492 -1.286", "H -1.918 1.077 -0.141", "H -0.476 0.319 1.650"], "saddle 1": ["F -1.192 -2.633 -0.500", "Ti -0.709 -0.893 -0.077", "F -1.501 -0.964 1.634", "F -0.243 -0.340 -1.772", "N -2.804 -0.420 -0.732", "O -0.669 1.500 1.698", "O -0.417 1.005 0.377", "O 1.027 -1.453 0.464", "O 3.047 0.059 -0.062", "O 1.785 2.094 -0.369", "H -3.495 -0.947 -0.194", "H -3.027 0.571 -0.614", "H 0.857 1.751 -0.118", "H 1.220 -2.403 0.509", "H 2.302 -0.596 0.182", "H 1.754 2.341 -1.309", "H 3.629 0.128 0.713", "H 2.465 1.130 -0.238", "H -1.073 0.715 2.130", "H -2.957 -0.645 -1.719"], "intermediate 2": ["F -0.906 1.104 -2.684", "Ti 0.149 0.523 -1.257", "F -1.332 0.333 -0.120", "F 1.756 1.030 -2.002", "N 1.185 0.812 0.679", "O 0.018 -1.170 -2.073", "O 0.907 -1.385 -0.961", "O -0.127 2.729 -0.846", "O -0.221 -2.887 0.725", "O -1.643 -1.094 2.155", "H 0.917 1.679 1.152", "H 0.969 0.046 1.323", "H -1.581 -0.443 1.423", "H -0.604 3.130 -1.592", "H 0.672 3.271 -0.732", "H -1.144 -0.701 2.888", "H 0.393 -1.995 -0.280", "H -0.845 -3.504 0.312", "H -0.767 -2.309 1.324", "H 2.202 0.831 0.567"], "saddle 2": ["F 1.390 -0.274 0.539", "Ti 0.074 -1.495 0.136", "F -1.552 -2.330 0.317", "F 0.851 -2.723 1.260", "N -0.780 -0.501 2.845", "O -0.050 -1.250 -1.901", "O 0.811 -2.287 -1.378", "O -1.152 0.248 0.205", "O 0.154 2.401 -0.851", "O 1.350 0.694 -2.634", "H -1.707 -0.633 3.259", "H -0.342 0.274 3.351", "H 0.574 -0.471 -2.251", "H -0.696 1.071 -0.111", "H -1.190 0.289 1.197", "H 0.769 2.846 -0.246", "H -0.419 3.106 -1.194", "H 0.970 1.417 -2.076", "H 1.187 0.953 -3.555", "H -0.240 -1.336 3.087"], "the products' complex": ["F 0.423 -0.882 -1.323", "Ti -1.272 -0.951 -0.472", "F -2.533 -0.993 0.894", "F -1.411 0.987 -0.574", "N 0.586 2.731 -0.164", "O -2.384 -0.896 -1.971", "O -2.043 -2.248 -1.592", "O 0.055 -0.390 1.335", "O 2.306 0.482 -0.013", "O -0.483 -2.824 0.404", "H -0.255 2.125 -0.329", "H 0.699 3.402 -0.931", "H 1.414 2.106 -0.110", "H 0.481 3.244 0.718", "H 0.939 -0.036 1.085", "H -0.346 0.275 1.915", "H 3.227 0.187 0.042", "H 1.865 -0.084 -0.684", "H -1.107 -3.566 0.462", "H -0.160 -2.670 1.307"], "intermediate 3": ["F -1.575 1.273 0.639", "Ti -1.239 -0.597 0.311", "F 0.305 -0.364 1.337", "F -3.036 -0.890 0.526", "N -1.125 -2.594 1.239", "O -0.902 -0.144 -1.494", "O -0.674 -1.546 -1.194", "O 1.259 1.301 -1.644", "O 0.155 3.100 -0.219", "O 2.693 0.143 0.137", "H -1.771 -3.260 0.808", "H -0.186 -2.996 1.180", "H 3.134 -0.670 -0.158", "H 0.461 0.673 -1.693", "H 1.915 0.841 -0.998", "H 0.879 2.112 -1.125", "H -0.560 2.515 0.139", "H 1.934 -0.154 0.685", "H -0.299 3.801 -0.712", "H -1.367 -2.544 2.233"], "saddle 3": ["F 0.519 -0.647 1.735", "Ti -0.573 -1.272 0.378", "F -1.150 -2.694 1.364", "F -1.559 0.316 0.411", "N -2.181 -1.916 -0.990", "O 0.430 -0.724 -1.271", "O 0.702 -2.047 -0.720", "O 2.403 0.646 -1.010", "O 1.858 1.765 1.260", "O -0.523 2.860 0.453", "H -2.224 -1.334 -1.831", "H -2.063 -2.885 -1.298", "H -0.993 2.000 0.436", "H 1.431 -0.070 -1.132", "H 3.203 0.099 -0.932", "H 2.280 1.125 -0.117", "H 1.044 2.277 1.021", "H -1.004 3.397 1.102", "H 1.498 0.960 1.681", "H -3.099 -1.856 -0.540"]}, "run_times": ["search by a learned potential (OrbMol-v2) plus a model of solvation, 5 runs (13 to 20 atoms): 121 to 1,320 s each on 16 vCPUs (AMD EPYC).", "convergence of saddles, with the descents to their ends, by B3LYP-D4 in C-PCM water, in PySCF, 6 runs (20 atoms): 289 to 546 s each on 8 vCPUs (AMD EPYC).", "relaxation of the lowest candidates by B3LYP-D4 in C-PCM water, in PySCF, 7 runs (20 atoms): 220 to 412 s each on 8 vCPUs (AMD EPYC, Intel Xeon).", "vibrations by B3LYP-D4 in C-PCM water, in PySCF, 10 runs (20 atoms): 312 to 637 s each on 16 vCPUs (AMD EPYC, Intel Xeon).", "def2-TZVPD single points in PySCF, in four functionals in SMD water, and in ωB97M-V also in C-PCM and a vacuum, 17 runs (4 to 20 atoms): 14 to 1,102 s each on 4 vCPUs (AMD EPYC, Intel Xeon).", "search by a learned potential (OrbMol-v2) plus a model of solvation, 4 runs (4 to 7 atoms): 14 to 135 s each on 4 vCPUs (AMD EPYC).", "relaxation of the lowest candidates by B3LYP-D4 in C-PCM water, in PySCF, 5 runs (4 to 13 atoms): 19 to 130 s each on 4 vCPUs (AMD EPYC, Intel Xeon).", "vibrations by B3LYP-D4 in C-PCM water, in PySCF, 5 runs (4 to 13 atoms): 12 to 184 s each on 4 vCPUs (AMD EPYC, Intel Xeon)."]}